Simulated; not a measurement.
{"material": "Cu₁₀Sn₃ with Co on 8 of 20 Cu sites and Ga on 2 of 6 Sn sites", "family": "alloyed compounds of solder joints and wire bonds", "design": {"compound": "Cu10Sn3", "pad_additive": "Co", "pad_percent": 40, "solder_additive": "Ga", "solder_percent": 30}, "method": "r²SCAN with PAW at 550 eV and 0.25 eV of Methfessel–Paxton smearing, on a k-mesh that stands for a block about 54 Å wide (80 Å for cells of up to eight atoms). The cell and atoms are relaxed within their starting symmetry, from a measured structure or a listed one that a learned potential may have relaxed. Additives sit where the learned potential PET-MAD, by relaxing candidates, finds them lowest. The elements and rivals were relaxed beforehand in the same way. Where a crystal has no moments and its bands overlap by under 0.4 eV, its gap is given too, in r²SCAN and HSE06, without spin–orbit coupling.", "check_against_measurements": {"summary": "For plain compounds the change of volume passed its check against diffraction, where differences between two missed by 1.6 percentage points (root mean square, 106 crystals), or 2.1 for those of Fe and Co (19). So did an additive's effect on it in alloys without Fe or Co, missing by 0.8 in 10 series. The heat was compared with calorimetry on 52 crystals, and on 11 additions, whose effects it missed by 3.7 kJ for each mole of atoms, against a bar of 2.5, and the energy above rivals is unchecked.", "properties": {"change of volume": {"bar": "missed, with an error in an additive's effect of 1.01 percentage points in alloys with Fe or Co, the only ones that missed, against a bar of 1 and 1.7 for predicting no change", "least_change_taken_as_resolved": "2.2 percentage points"}, "heat of reaction": {"bar": "missed, with an error in a change of 11 kJ for each mole of atoms, against a bar of 8 and 27 for predicting no change", "least_change_taken_as_resolved": "11.1 kJ/mol of atoms"}}}, "no_result": "The crystal did not come to rest.", "run_times": ["search of arrangements with the learned potential PET-MAD (26 atoms): 239 s on 16 vCPUs (AMD EPYC).", "r²SCAN relaxation of the cell (26 atoms): 5,998 s on 16 vCPUs (Intel Xeon).", "r²SCAN relaxation of the cell, 2 runs (26 atoms): 9,861 to 10,212 s each on 60 vCPUs (Intel Xeon)."]}